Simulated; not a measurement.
{"material": "amorphous Sb₂₂Ge₁₂S₅₃Se₁₃", "family": "selector and phase-change alloys", "design": {"base": "S", "second": "Ge", "second_percent": 12, "third": "Se", "third_percent": 13, "fourth": "Sb", "fourth_percent": 22}, "nominal_atomic_percent": {"Ge": 12.0, "S": 53.0, "Sb": 22.0, "Se": 13.0}, "method": "One cell of this glass, which learned potentials quenched from the melt and DFT then relaxed. One cell's values scatter about the glass's. The melts were cooled under a load, which was chosen to bring six trial glasses near their measured densities. So fast a quench leaves more disorder than a real glass has, and the composition may really crystallise or unmix. VASP then calculated the cells in r²SCAN+rVV10 at one k-point, without spin. A learned potential proposes how the ions follow a strain or a field, and directions in which it slides are pinned. That can leave one cell's modulus a fifth too high. The moduli are Voigt's averages, an upper bound. Neighbours are counted within 0.4 Å of the sum of their covalent radii but not across four-membered rings, and their means are over the atoms. The mean bond length averages each kind of bond's median. The formation energy is from the elements' crystals and molecules, with no correction. The electrons' responses are plain r²SCAN's. The spectrum is of independent electrons on a finer mesh, with the empty bands raised by HSE06's shift. Tauc's line is fitted where α is 100,000 to 400,000 per cm. The index is at 1550 nm, from that spectrum alone. The index leaves out the defects' absorption, below the Tauc gap or under 0.25 eV in r²SCAN. A nearly gapless cell's index can be a fifth from the others'.", "check_against_measurements": {"summary": "Against measurements on chalcogenide films and glasses, this method's mean error, and its root-mean-square error in a change, were: density 3% low and 4% (32 cases, and 1 with no value); Young's modulus 14% low and 20% (32 cases); index 7% high and 11% (18 cases); dielectric constant κ 4% high and 24% (8 cases, and 2 with no value); Tauc gap 22% low and 29% (27 cases). Over amorphous materials of all sorts, they were 1% high and 2% for 50 bond lengths, and 1% high and 13% for 53 coordination numbers. Between like materials the Tauc gap did no better than predicting no change. There were too few cases to judge dielectric constant κ. No formation energy or thermal conductivity was compared.", "properties": {"density": {"bar": "met", "least_change_taken_as_resolved": "10%"}, "Young's modulus": {"bar": "missed, with an error in a change of 20%, against a bar of 13% and 44% for predicting no change", "least_change_taken_as_resolved": "22%"}, "refractive index": {"bar": "missed, with an error in a change of 11%, against a bar of 3.5% and 22% for predicting no change", "least_change_taken_as_resolved": "13%"}, "mean bond length": {"bar": "missed, with an error in a change of 2.7% among films, against a bar of 2% and 22% for predicting no change", "least_change_taken_as_resolved": "4%"}, "mean coordination number": {"bar": "missed, with an error in a change of 13% (15% among films), against a bar of 10% and 69% for predicting no change", "least_change_taken_as_resolved": "17%"}}, "failed": {"Tauc gap, between like materials": "an error in a change of 29%, against a bar of 9% and 24% for predicting no change"}}, "atoms_in_the_cell": {"Ge": 12, "S": 53, "Sb": 22, "Se": 13}, "density_g_per_cm3": 3.664, "youngs_modulus_gpa": 14.126, "mean_coordination": 2.54, "mean_bond_length_angstrom": 2.394, "formation_energy_ev_per_atom": -0.196, "static_dielectric_constant": 10.576, "refractive_index": 2.484, "tauc_gap_ev": 2.073, "bulk_modulus_gpa": 12.312, "shear_modulus_gpa": 5.397, "electronic_dielectric_constant": 6.361, "hse06_gap_between_levels_at_gamma_ev": 0.924, "failures": [], "structure_from_the_learned_potential": {"cubic_cell_side_angstrom": 14.056, "positions_angstrom": {"Ge": [[11.281, 13.688, 3.74], [8.336, 12.816, 2.408], [3.383, 1.742, 13.928], [12.168, 3.683, 10.186], [2.472, 2.638, 4.803], [12.403, 11.806, 5.666], [11.612, 11.624, 8.945], [9.319, 8.064, 13.299], [5.646, 9.173, 5.255], [9.359, 5.845, 1.059], [5.072, 4.168, 13.399], [10.821, 0.426, 0.266]], "S": [[3.14, 3.418, 12.507], [9.011, 5.89, 12.907], [5.194, 11.464, 4.782], [9.616, 12.615, 0.566], [13.055, 10.319, 9.984], [11.551, 11.486, 3.599], [0.279, 2.771, 4.375], [7.597, 9.089, 10.565], [0.498, 9.15, 12.564], [12.908, 9.035, 1.619], [4.57, 7.376, 10.207], [7.877, 4.673, 2.191], [6.029, 5.989, 9.964], [8.139, 10.684, 3.013], [12.324, 0.014, 5.656], [7.683, 9.457, 12.612], [6.216, 4.072, 5.656], [4.57, 0.012, 13.197], [13.767, 6.404, 4.007], [3.157, 11.269, 4.603], [2.392, 7.951, 5.152], [9.259, 8.026, 1.471], [2.182, 7.657, 1.442], [9.432, 0.496, 7.899], [8.901, 6.153, 7.718], [3.51, 0.853, 4.114], [9.11, 0.074, 4.014], [1.649, 5.454, 9.06], [12.497, 13.651, 9.015], [9.713, 11.53, 10.181], [2.901, 2.699, 7.005], [3.092, 4.589, 3.876], [6.278, 13.414, 2.071], [1.785, 11.152, 0.597], [10.339, 7.123, 4.769], [7.759, 13.968, 11.651], [9.531, 2.216, 0.029], [5.569, 8.308, 3.277], [1.992, 6.293, 12.272], [12.104, 0.891, 2.088], [7.503, 9.167, 6.409], [13.188, 2.859, 8.378], [10.861, 10.904, 6.976], [5.386, 6.3, 13.815], [2.315, 9.623, 9.615], [9.383, 9.444, 9.754], [5.095, 11.62, 11.096], [0.611, 12.961, 3.325], [0.333, 11.042, 6.126], [3.692, 12.648, 8.08], [10.174, 2.788, 10.481], [6.745, 3.263, 12.276], [6.718, 0.702, 10.058]], "Sb": [[0.996, 11.693, 9.25], [4.514, 10.522, 8.972], [2.556, 13.151, 1.903], [9.739, 3.026, 2.535], [1.766, 13.222, 5.474], [0.988, 6.123, 6.099], [10.457, 0.333, 10.383], [12.744, 10.413, 13.625], [1.107, 9.684, 2.464], [7.404, 13.282, 8.115], [3.813, 7.809, 12.643], [7.806, 2.858, 7.277], [4.316, 4.75, 6.997], [0.335, 7.136, 13.941], [10.946, 5.483, 6.528], [3.854, 13.679, 10.582], [8.023, 6.853, 5.518], [5.815, 10.775, 2.316], [13.969, 7.13, 9.669], [0.849, 4.599, 2.795], [6.9, 1.23, 13.693], [1.218, 3.113, 9.673]], "Se": [[13.825, 3.487, 11.835], [4.913, 2.862, 1.358], [3.937, 8.362, 6.673], [5.146, 4.028, 9.381], [1.492, 12.926, 11.482], [11.398, 4.86, 1.708], [11.42, 8.509, 12.401], [11.595, 5.933, 9.879], [9.839, 3.216, 5.568], [6.258, 0.891, 6.529], [12.227, 0.068, 12.545], [1.32, 1.02, 0.611], [13.4, 7.78, 7.212]]}}, "structure_relaxed_by_dft": {"cubic_cell_side_angstrom": 14.169, "positions_angstrom": {"Ge": [[11.335, 13.695, 3.723], [8.263, 13.002, 2.522], [3.552, 1.627, 14.014], [12.37, 3.776, 10.14], [2.433, 2.549, 4.812], [12.432, 11.818, 5.686], [11.683, 11.687, 9.09], [9.582, 8.07, 13.599], [5.642, 9.265, 5.247], [9.503, 5.907, 1.394], [5.195, 4.156, 13.377], [10.642, 0.563, 0.354]], "S": [[3.211, 3.357, 12.652], [9.271, 5.868, 13.331], [5.077, 11.602, 4.979], [9.471, 12.854, 0.623], [13.255, 10.427, 9.99], [11.577, 11.48, 3.619], [0.227, 2.732, 4.426], [7.734, 9.078, 10.848], [0.631, 9.134, 12.576], [13.201, 9.096, 1.582], [4.675, 7.472, 10.253], [7.765, 5.064, 2.5], [6.048, 6.016, 9.983], [7.947, 10.83, 2.9], [12.446, 14.096, 5.609], [7.911, 9.423, 12.901], [6.238, 4.222, 5.68], [4.586, 13.974, 13.343], [13.984, 6.409, 3.927], [3.052, 11.235, 5.055], [2.483, 7.848, 5.217], [9.667, 8.115, 1.671], [2.3, 7.64, 1.316], [9.498, 0.465, 8.036], [9.048, 6.405, 7.783], [3.445, 0.698, 4.216], [9.199, 14.093, 4.218], [1.701, 5.656, 9.048], [12.491, 13.768, 9.314], [9.83, 11.489, 10.353], [2.921, 2.672, 7.019], [3.104, 4.394, 3.721], [6.258, 13.799, 2.317], [1.888, 11.204, 0.498], [10.531, 7.374, 4.873], [8.083, 14.152, 11.449], [9.397, 2.37, 0.043], [5.41, 8.586, 3.209], [2.07, 6.239, 12.313], [12.068, 0.875, 2.082], [7.555, 9.364, 6.33], [13.431, 2.968, 8.352], [10.882, 11.055, 7.099], [5.542, 6.286, 13.745], [2.362, 9.744, 9.557], [9.448, 9.458, 9.885], [5.158, 11.69, 11.176], [0.593, 12.903, 3.223], [0.234, 11.001, 6.088], [3.73, 12.83, 8.217], [10.301, 2.981, 10.39], [6.838, 3.219, 12.229], [6.847, 0.763, 10.067]], "Sb": [[1.085, 11.82, 9.166], [4.597, 10.68, 8.995], [2.601, 13.163, 1.895], [9.216, 3.111, 3.034], [1.599, 13.27, 5.429], [0.988, 6.064, 6.075], [10.453, 0.556, 10.404], [13.042, 10.432, 13.667], [1.308, 9.688, 2.386], [7.39, 13.409, 8.116], [3.868, 7.791, 12.689], [7.739, 3.008, 7.277], [4.24, 4.791, 6.98], [0.411, 7.131, 13.973], [11.158, 5.801, 6.666], [3.891, 13.768, 10.753], [8.192, 7.054, 5.552], [5.591, 11.145, 2.447], [14.082, 7.29, 9.635], [0.804, 4.479, 2.757], [7.1, 1.285, 13.787], [1.333, 3.283, 9.684]], "Se": [[13.968, 3.527, 11.827], [5.255, 2.785, 1.225], [4.082, 8.259, 6.716], [5.053, 4.093, 9.368], [1.504, 13.037, 11.443], [11.244, 4.545, 2.244], [11.622, 8.508, 12.548], [11.718, 6.022, 9.92], [9.845, 3.356, 5.648], [6.389, 0.925, 6.47], [11.938, 0.111, 12.61], [1.492, 1.079, 0.752], [13.451, 7.783, 7.126]]}}, "run_times": ["melt and quench on a learned NEP in LAMMPS, and an anneal on PET-MAD-S 1.6, 6 runs (100 atoms): 1,151 to 1,199 s each on 4 vCPUs (AMD EPYC).", "r²SCAN+rVV10 relaxation in VASP, 6 runs (100 atoms): 498 to 2,830 s each on 16 vCPUs (AMD EPYC).", "r²SCAN response to a field in VASP, 4 runs (100 atoms): 1,514 to 2,933 s each on 16 vCPUs (AMD EPYC).", "r²SCAN+rVV10 force constants in VASP, 4 runs (100 atoms): 380 to 635 s each on 16 vCPUs (AMD EPYC, Intel Xeon).", "r²SCAN+rVV10 elastic constants in VASP, 5 runs (100 atoms): 832 to 1,408 s each on 16 vCPUs (AMD EPYC, Intel Xeon).", "HSE06 levels in VASP, 4 runs (100 atoms): 148 to 256 s each on 16 vCPUs (AMD EPYC, Intel Xeon).", "r²SCAN optical spectrum in VASP, 4 runs (100 atoms): 360 to 624 s each on 16 vCPUs (AMD EPYC, Intel Xeon).", "r²SCAN+rVV10 elastic constants in VASP, with no result: 1,074 s on 16 vCPUs (AMD EPYC)."]}